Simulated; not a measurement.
{"formula": "K2IrBr2F4", "space_group": "C2/m", "property": "effective masses", "method": {"name": "r²SCAN without spin–orbit coupling or phonons, as the bare bands' conductivity masses, averaged over each edge's carriers at 300 K", "program": "The DFT code and BoltzTraP2 26.3.1"}, "notes": ["A carrier's mass is the harmonic mean over directions.", "The distance to the next band is the least at one k-point, among the states within 0.1 eV of the edge.", "A density-of-states mass is that of one band with both spins which would hold as many carriers.", "Spin–orbit coupling on its heavy atoms can change the masses markedly.", "The moments are held in their order, which a real crystal may have lost at 300 K. Another order, even of nearly the same energy, can halve or double a heavy mass.", "Values are capped at 50 mₑ. A heavier mass is only rough, and the interpolation's noise can make it far too light.", "Coordinates of k are in the reciprocal axes of the conventional cell.", "The remaining notes are on the crystal's structure and ground state.", "The magnetic orders were compared without spin–orbit coupling, which is strong on Ir, and can change which is lowest.", "r²SCAN can choose the wrong magnetic order, or give one to a crystal that really has none."], "caution": "Some of these results are doubtful; see the notes after them.", "structure": {"cell": {"a": 10.744, "b": 6.497, "c": 7.04, "beta": 125.26}, "sites": [["K", "4i", 0.2583, 0, 0.8171], ["Ir", "2a", 0, 0, 0], ["Br", "4i", 0.2708, 0, 0.3448], ["F", "8j", 0.0524, 0.2114, 0.8634]], "relaxed_in": "r²SCAN", "starting_structure": "a calculated one, made by putting other elements into a structure from the Materials Project or the Crystallography Open Database and relaxing it with the learned potential PET-OMat"}, "values": {"electron_mass_mₑ": 50, "electron_masses_by_direction_mₑ": {"along b": 20, "at 6° from a": "over 50", "at 6° from the normal to the ab plane": "over 50"}, "electron_density_of_states_mass_mₑ": 14, "effective_density_of_conduction_states_at_300_K_per_cm3": 1.4e+21, "conduction_bottom_at": "zone-boundary point k = (1, 0, 0)", "distance_to_the_next_conduction_band_of_its_spin_eV": 1.94, "distance_to_the_conduction_bottom_of_the_other_spin_eV": 1.59, "hole_mass_mₑ": 3.5, "hole_masses_by_direction_mₑ": {"at 18° from the normal to the ab plane": 1.9, "along b": 3.9, "at 18° from a": 12}, "hole_density_of_states_mass_mₑ": 2.5, "effective_density_of_valence_states_at_300_K_per_cm3": 9.8e+19, "valence_top_at": "zone-boundary point k = (1, 0, 0)", "distance_to_the_next_valence_band_of_its_spin_eV": 0.07, "distance_to_the_valence_top_of_the_other_spin_eV": 0.19}, "ground_state": {"method": "r²SCAN", "program": "dft", "energy_above_hull_meV_per_atom": 21, "magnetic_order": "ferromagnetic", "kind_of_order_is_decided_in_this_method": false}, "notes_on_the_results": {"notes": ["Electrons, whose edge lies at the zone-boundary point k = (1, 0, 0): 20.2 mₑ along b, 110 at 6° from a and 800 at 6° from the normal to the ab plane, with a harmonic mean of 50.0. Their density-of-states mass, that of one band with both spins which would hold as many carriers as all their valleys do, is 14.4 mₑ. At the edge's own wavevector, the next band of its spin lies 1.94 eV higher. Among the states within 0.1 eV of the edge, that vertical distance is no smaller. The other spin's edge lies about 1.59 eV higher.", "The gap of these bands, 0.50 eV, is well under HSE06's, 1.81, so their edges may be other states than the real ones, or have other shapes.", "The remaining notes are on the crystal's structure and ground state.", "The magnetic order is undecided, since the lowest states are too close to rank with confidence.", "The gap depends on the order: in r²SCAN and on the same k-points, another state, with opposed spins and no net moment, has a gap that is 0.09 eV wider.", "Without a U, the gap in r²SCAN of a compound with moments on an open d shell can be several times too narrow."], "on_the_method": {"known_error": "We have no test on magnets or on bands as narrow as its electrons' and holes', whose masses depend strongly on the functional, and whose real carriers often hop as small polarons."}}, "run_times": {"this_property": ["r²SCAN single point with band energies, 5 runs (9 atoms, 6×6×6 k-mesh, spin-polarised): from 12 s (bands at 82 k-points) to 30 s (bands at 320 k-points) on 16 vCPUs (Intel Xeon), summing to 1.7 min.", "BoltzTraP2, band interpolation and Boltzmann transport (9 atoms, 5 bands, 425 irreducible k-points): 9 s on 4 vCPUs (AMD EPYC).", "Together these used 28 vCPU-minutes."]}}